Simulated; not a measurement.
{"formula": "ZnInGaO4", "space_group": "R3m", "property": "point defect", "of": {"defect": "K on Zn's site"}, "method": {"name": "DD-RSH-CAM supercell at one k-point, with the atoms relaxed from where r²SCAN left them after a search in PBEsol (or, for a state with two separate holes, where PBEsol+U then moved them), and corrected for its size, with r²SCAN's changes of energy in a larger supercell of 175 atoms", "program": "VASP 6.6.1, with our DFT code for the band gap and the permittivities, and pydefect 0.10.1 for the correction", "known_error": "Four deep acceptors' levels were 0.4 to 1.2 eV deeper than measured; those tests had no larger supercell and no relaxation in the hybrid. No level for a second hole on a separate O was checked against measurement. This method failed a later check on impurities of many sorts, though it would have passed without the cases in Ge. It missed 6 of 24 measured levels, and we allowed at most a fifth. With each missed one put at a band edge, it was off by 19% of the gap on average, and a guess of mid-gap by 28%. That leaves out 82 more, which it hadn't settled or hadn't been run for. Of the 17 in hosts other than Ge it missed 3, and was off by 14%, against that guess's 25%."}, "notes": ["Charges from +1 to −1 were calculated, in a supercell of 63 atoms whose images lie 9.9 Å apart. There, at one mean-value k-point, away from Γ, VASP relaxed 13 defect structures with PBEsol, and then, with r²SCAN, the best at each charge that the defect held. A relaxation stops, often at its first step in the second functional, once it is predicted to gain under 4 meV more in the first or 8 meV in the second, and that gain is counted. One that runs out of steps may have up to 50 meV left. The size correction (after Kumagai and Oba) uses a static permittivity of 9.4 to 13.0 by axis.", "In our tests on nine oxides of Zn, Cd or main-group metals, DD-RSH-CAM's gap was always wider than the measured one, by 0.7 eV on average. So this gap may be too wide, and levels may lie nearer one edge or both than is given.", "The remaining notes are on the crystal's structure and ground state.", "The gap of an oxide of Zn, Cd, In or tetravalent Sn in r²SCAN is often half the real one."], "caution": "Some of these results are doubtful; see the notes after them.", "values": {"host_band_gap_eV": 4.47, "stable_charges": [1, 0, -1], "further_charges_may_be_stable": true, "transition_levels": [{"charges": "+1/0", "above_valence_band_eV": 1.72, "below_conduction_band_eV": 2.75}, {"charges": "0/-1", "above_valence_band_eV": 2.05, "below_conduction_band_eV": 2.42}]}, "structure": {"cell": {"a": 3.311, "c": 25.764}, "sites": [["Zn", "3a", 0, 0, 0], ["In", "3a", 0, 0, 0.2157], ["Ga", "3a", 0, 0, 0.4316], ["O", "3a", 0, 0, 0.0977], ["O", "3a", 0, 0, 0.3553], ["O", "3a", 0, 0, 0.5074], ["O", "3a", 0, 0, 0.9235]], "relaxed_in": "r²SCAN", "starting_structure": "a calculated one from the Materials Project"}, "ground_state": {"method": "r²SCAN", "program": "our DFT code", "energy_above_hull_meV_per_atom": 22, "magnetic_order": "none"}, "notes_on_the_results": {"notes": ["VASP then relaxed the perfect cell and four of the defect's structures in DD-RSH-CAM, on the same lattice. The perfect cell's atoms moved by up to 0.02 Å, which gained 0.05 eV, and the defect's structures were given the same moves beforehand. The valence-band top is the perfect cell's highest level, moved by r²SCAN's step from its k-point to the true top. The gap of 4.47 eV is DD-RSH-CAM's by our DFT code on r²SCAN's structure, plus the 0.05 eV by which relaxing widened it at the cell's k-point. DD-RSH-CAM's share of exact exchange falls from 100% at short range to 24% at long range, which is the inverse of the crystal's electronic permittivity, and is half way between at 0.3 Å.", "With r²SCAN, VASP also relaxed the states that are stable or nearly so in a larger supercell, of 175 atoms whose images lie 12.8 Å apart, and corrected them likewise. That changed their energies by −0.01 eV at 0 and −0.19 eV at −1. DD-RSH-CAM wasn't run in that cell, and its energies at those charges are given the same changes. A still larger cell might move a level by up to as much again, either way.", "At a charge of +1, DD-RSH-CAM was also run on a state with two holes on separate O atoms and parallel spins, which PBEsol and r²SCAN seldom keep. For its structure, VASP relaxed the state at a charge of 0 in PBEsol with a Hubbard U of 7 eV on O's 2p shell. It then started a second hole on each of two likely O atoms nearby, in turn, and kept the lowest result. The atoms' moves as that hole settled were added to the structure that the hybrid has at 0, and the hybrid relaxed them from there. No energy here includes the U. That state takes the same change from the larger supercell as the state at a charge of 0. With its holes 4.0 Å apart, and both 2.4 Å from the defect, it lies 1.23 eV below the search's own state at a charge of +1, and so is the one that counts. The search's state has no spin, and holds both holes in an O–O bond of 1.46 Å, a peroxide. The search may have missed a peroxide on another pair of O atoms that is lower than either state. That would put the second hole's level further above the valence-band top, and could leave the charge between the two levels unstable. The separate holes were calculated on no other pair of O atoms, nor with opposed spins, so a state with two holes may lie lower than any here. Nor was a third hole started on a further O, which might add a level.", "As the Fermi level rises through the gap, the defect's charge goes from +1 to 0, then −1. (+1/0) lies 1.72 eV above the valence-band top and 2.75 eV below the conduction-band bottom. (0/−1) lies 2.05 eV above the valence-band top and 2.42 eV below the conduction-band bottom.", "Counting from the valence-band top, the study from r²SCAN's energies, in HSE06's gap of 3.0 eV, has (0/−1) at 1.02 eV. That puts (0/−1) 1.99 eV below HSE06's conduction-band bottom. That study's energy at a charge of 0 isn't plain r²SCAN's, whose self-interaction tends to spread a carrier. The trapped hole's energy is taken from its orbital, as calculated in the same structure without that carrier. That study's figures are by VASP.", "At a charge of −1, it has 5 O at 2.32 to 2.59 Å, where Zn had 5 O at 1.99 to 2.52 Å. At a charge of 0, with one unpaired electron and 84% of the atoms' spin on one O, it has 5 O at 2.32 to 2.59 Å, where Zn had 5 O at 1.99 to 2.52 Å. At a charge of +1, with two unpaired electrons and 85% of the atoms' spin on two O, it has 5 O at 2.31 to 2.55 Å, where Zn had 5 O at 1.99 to 2.52 Å.", "The defect's own relaxation in DD-RSH-CAM gained 0.02 eV at +1, 0.64 eV at 0 and 0.04 eV at −1. With self-interaction taken out, the study in r²SCAN traps a hole 1.02 eV from the valence-band top, at a charge of 0. Methods can differ by half an eV or more on such a carrier, even on one structure.", "No figures are given for its capture of an electron at a charge of 0, since the larger supercell changed the energies of the two charges, but the atoms' relaxation between them was calculated only in the smaller one.", "Except in the state with two separate holes, each charge's spin was chosen at a k-point that splits degenerate levels, and in PBEsol unless another came close there, so a higher one may be the true one. Only the nearest neighbours are listed, so longer bonds may be left out."]}, "run_times": {"this_property": ["Our DFT code, r²SCAN DFPT permittivity and Born charges with their ground state (7 atoms, 256 k-points, further k-points of its own for the field's response): 12 s on 16 vCPUs (AMD EPYC).", "Our DFT code, RPA@r²SCAN dielectric matrix at one q-point with its ground state (7 atoms, 16 k-points, 732 empty bands, 150 eV screening cutoff): 9 s on 4 vCPUs (AMD EPYC).", "Our DFT code, DD-RSH-CAM single point (7 atoms, 121 k-points): 15 s on 16 vCPUs (AMD EPYC).", "Our DFT code, DD-RSH-CAM's screened stand-in single point with band energies (7 atoms, 121 k-points, bands at 3 k-points): 36 s on 16 vCPUs (AMD EPYC).", "Our DFT code, r²SCAN single point (7 atoms, 121 k-points): 4 s on 4 vCPUs (AMD EPYC).", "Our DFT code, HSE06 single point with band energies (7 atoms, 121 k-points, bands at 3 k-points): 31 s on 16 vCPUs (AMD EPYC).", "Our DFT code, r²SCAN single point with band energies (7 atoms, 432 k-points, bands at 4 k-points): 5 s on 4 vCPUs (AMD EPYC).", "Our DFT code, r²SCAN DFPT Γ-point phonons, permittivity and Born charges with their ground state (7 atoms, 256 k-points, further k-points of its own for the field's response): 15 s on 16 vCPUs (AMD EPYC).", "pydefect, finite-size charge corrections, 28 runs: 2 to 5 s each on 4 vCPUs, summing to 83 s.", "Its runs, timed or not, include those on the perfect crystal, and the semilocal search for the defect's structures."]}}